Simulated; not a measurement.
{"formula": "PdGa3", "space_group": "Pnma", "property": "relaxed structure and formation energy", "method": {"name": "r²SCAN", "program": "dft", "known_error": "On alloys and other crystals with few anions or none in our tests, it missed measured formation enthalpies by 0.05 eV per atom and volumes by 1.5% on average. Its competing phases and elements may have used any of our builds. Put on one zero, their energies agreed within 0.13 meV per atom in nine of ten, but about one magnetic run in fifty ended in another state."}, "notes": ["The hull is built from a list of measured and predicted phases of these elements, in the same method. Most of those were relaxed by a learned potential and then loosely by DFT, which in a few left the potential's cell as it was.", "In our tests the cohesive energies of 22 transition metals missed by 0.4 eV per atom on average, and a compound carries its elements' errors in proportion.", "The states at the Fermi level are averaged over about 0.1 eV.", "A label such as Ga1 counts that element's sites, in the structure's order.", "The formation energy is relative to fcc Pd (ferromagnetic in r²SCAN, unlike the real metal; the moments lower that metal by about 10 meV per Pd atom) and α-Ga."], "structure": {"cell": {"a": 6.513, "b": 7.962, "c": 5.108}, "sites": [["Pd", "4c", 0.1456, 0.25, 0.0663], ["Ga", "4c", 0.5457, 0.25, 0.9319], ["Ga", "8d", 0.1642, 0.5323, 0.8343]], "relaxed_in": "r²SCAN", "before_relaxation": {"source": "a guess, made by putting other elements into a known structure and scaling its cell", "space_group": "Pnma", "cell": {"a": 6.856, "b": 7.635, "c": 4.987}, "sites": [["Pd", "4c", 0.1289, 0.25, 0.0557], ["Ga", "4c", 0.4896, 0.25, 0.9157], ["Ga", "8d", 0.1713, 0.5561, 0.8638]]}}, "values": {"formation_energy_eV_per_atom": -0.29, "energy_above_hull_meV_per_atom": 58, "cohesive_energy_eV_per_atom": 3.44, "band_gap_eV": 0.0, "states_at_fermi_level_per_eV_per_atom": 0.29, "unenhanced_sommerfeld_coefficient_mJ_per_K2_per_mol_of_atoms": 0.69, "density_g_per_cm3": 7.91, "volume_Å3_per_atom": 16.55, "magnetic_order": "none", "dimensions_of_bonding": 3, "is_polar": false, "nearest_neighbours_Å": {"Pd–Ga": 2.53}, "neighbours": {"Pd": "9 Ga at 2.53 to 2.71 Å", "Ga1": "3 Pd (1 at 2.63, 1 at 2.64 and 1 at 2.69 Å) and 6 Ga (2 at 2.74, 2 at 2.83 and 2 at 3.02 Å)", "Ga2": "3 Pd (1 at 2.53, 1 at 2.54 and 1 at 2.71 Å) and 6 Ga at 2.74 to 3.02 Å"}, "shortest_distances_of_other_pairs_Å": {"Pd–Pd": 3.76}, "lowest_mixture_of_other_formulas": [{"formula": "Pd3Ga7", "space_group": "Im-3m", "share_of_atoms": 0.833, "formation_energy_eV_per_atom": -0.418, "structure_is_from": "the Materials Project"}, {"formula": "Ga", "share_of_atoms": 0.167}], "energy_above_that_mixture_meV_per_atom": 58}, "notes_on_the_results": {"notes": ["DFT reaches this structure both by itself and after a learned potential has taken the relaxation's first steps. No distortion of lower symmetry was looked for, except any that an order of spins or orbitals brings, so the crystal may be unstable against one.", "Another structure of this formula, one from Alexandria in space group Cmcm, lies 25 meV per atom below the crystal. That structure has a formation energy of −0.316 eV per atom and 16.6 Å³ per atom, and is listed with 8 atoms in its primitive cell. On its own mesh of k-points, that structure's gap is zero in r²SCAN.", "No moments survive from a start with parallel spins.", "Its electrons could fill whole bands, but these overlap the next by at least 1.45 eV."]}, "run_times": {"relaxation_and_ground_state": ["The learned potential PET-MAD, first guess at the structure, which DFT may not use (16 atoms): 15 s on 4 vCPUs (AMD EPYC).", "r²SCAN single point, 3 runs (16 atoms): from 19 s (120 k-points, light settings) to 27 s (54 k-points, spin-polarised) on 4 vCPUs (Intel Xeon), summing to 72 s.", "r²SCAN single point, 2 runs (16 atoms): 24 s (120 k-points, spin-polarised, light settings) and 34 s (350 k-points) on 16 vCPUs (Intel Xeon).", "r²SCAN relaxation, 3 runs (16 atoms): from 22 s (144 k-points, 8 steps) to 49 s (60 k-points, 9 steps) on 16 vCPUs (Intel Xeon), summing to 1.8 min.", "r²SCAN single point with band energies (16 atoms, 180 k-points, bands at 170 k-points): 25 s on 16 vCPUs (Intel Xeon).", "Together these used 57 vCPU-minutes."]}}